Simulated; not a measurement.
{"formula": "SnSe2", "space_group": "P-3m1", "property": "relaxed structure and ground state", "method": {"name": "PBE", "program": "VASP 6.6.1", "in_general": "The crystal is relaxed with density functional theory in VASP, a plane-wave PAW code, using PBE, a GGA functional, with spin. DFT starts from a learned potential's guess (PET-MAD or PET-OMat) where that lies near the starting structure, and from the starting structure too where the guess goes far. A few collinear magnetic orders are tried wherever a moment survives, and the relaxation keeps the starting symmetry unless such an order lowers it. All this is at 0 K, for perfectly ordered crystals, without zero-point energy, spin–orbit coupling, a Hubbard U or long-range dispersion forces. VASP gives the energies, forces and stresses, and our own optimiser moves the atoms and the cell, with the stress corrected for the finite cutoff."}, "structure": {"cell": {"a": 3.872, "c": 7.015}, "sites": [["Sn", "1a", 0, 0, 0], ["Se", "2d", "1/3", "2/3", 0.2274]], "relaxed_in": "PBE", "starting_structure": "a measured one from the Crystallography Open Database", "before_relaxation": {"space_group": "P-3m1", "cell": {"a": 3.811, "c": 6.136}, "sites": [["Sn", "1a", 0, 0, 0], ["Se", "2d", "1/3", "2/3", 0.249]]}}, "values": {"volume_Å3_per_atom": 30.37, "density_g_per_cm3": 5.04, "formation_energy_eV_per_atom": -0.34, "band_gap_eV": 0.68, "least_direct_gap_eV": 1.07, "magnetic_order": "none"}, "measured": ["Measured at an unlisted temperature: a = 3.811 Å and c = 6.136 Å (Liu and Chang, Journal of Alloys and Compounds, 1992; COD 1548807). The relaxed volume is 18.0% larger. In the measured cell, the relaxed fractional coordinates put every atom within 0.14 Å of its measured place."], "notes_on_the_results": {"notes": ["Relaxed SnSe₂: space group P-3m1, 3 atoms in the primitive cell, 30.37 Å³ per atom, 5.04 g/cm³", "Neighbours: Sn has 6 Se at 2.75 Å [SnSe₆ octahedron]. Se has 3 Sn at 2.75 Å. The shortest Sn–Sn distance is 3.87 Å.", "The strongest bonds, judged by their lengths, form layers, and the shortest contact between those is Se–Se at 4.43 Å.", "Formation energy: −0.340 eV per atom, from grey Sn (space group Fd-3m) and trigonal Se (space group P3_121).", "Magnetism: no moments survive from a start with parallel spins.", "Band gap (PBE): 0.68 eV, indirect, from a point near k = (0.12, 0, 0.17) to L. The least direct gap is 1.07 eV, at a point near k = (0, 0.49, 0.42). Here k is in the reciprocal axes of the conventional cell."]}, "run_times": {"this_calculation": ["VASP, PBE single point (3 atoms, 75 k-points, spin-polarised, light settings): 13 s on 16 vCPUs (Intel Xeon).", "The learned potential PET-OMat, finite-difference Hessian to precondition DFT's relaxation, 3 runs (3 atoms): 8 to 10 s each on 4 vCPUs, summing to 26 s.", "VASP, PBE relaxation, 3 runs (3 atoms): from 20 s (144 k-points, 3 steps) to 52 s (144 k-points, 6 steps) on 16 vCPUs, summing to 1.8 min.", "VASP, PBE single point with band energies (3 atoms, 243 k-points, bands at 241 k-points): 30 s on 16 vCPUs (Intel Xeon).", "Together these used 41 vCPU-minutes."]}}